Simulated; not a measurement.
{"formula": "YWN3", "space_group": "P2_1/m", "property": "point defect", "of": {"defect": "Y on W's site"}, "method": {"name": "DD-RSH-CAM supercell at one k-point, with the atoms held where r²SCAN left them after a search in PBEsol, and corrected for its size", "program": "VASP 6.6.1, with our DFT code for the band gap and the permittivities, and pydefect 0.10.1 for the correction"}, "notes": ["Charges from +3 to −3 were calculated, in a supercell of 80 atoms whose images lie 10.9 Å apart. There, at one mean-value k-point, away from Γ, VASP relaxed 25 defect structures with PBEsol, and then, with r²SCAN, the best at each charge that the defect held. A relaxation stops, often at its first step in the second functional, once it is predicted to gain under 4 meV more in the first or 8 meV in the second, and that gain is counted. One that runs out of steps may have up to 50 meV left. The size correction (after Kumagai and Oba) uses a static permittivity of 13 to 24 by axis.", "This Y has no valence electron left to give once the defect's charge is −3, so at +1 the further holes are on the host's atoms. Only the nearest neighbours are listed, so longer bonds may be left out.", "The remaining notes are on the crystal's structure and ground state.", "The gap in r²SCAN is typically 20 to 30% too narrow, by our tests."], "caution": "Some of these results are doubtful; see the notes after them.", "values": {"host_band_gap_eV": 2.76, "stable_charges": [2, 1, -2, -3], "transition_levels": [{"charges": "+2/+1", "above_valence_band_eV": 1.26, "below_conduction_band_eV": 1.5}, {"charges": "+1/-2", "above_valence_band_eV": 1.57, "below_conduction_band_eV": 1.19}, {"charges": "-2/-3", "above_valence_band_eV": 1.6, "below_conduction_band_eV": 1.17}]}, "structure": {"cell": {"a": 5.714, "b": 3.633, "c": 7.924, "beta": 108.28}, "sites": [["Y", "2e", 0.2015, 0.25, 0.3998], ["W", "2e", 0.3847, 0.25, 0.8197], ["N", "2e", 0.0728, 0.25, 0.6539], ["N", "2e", 0.5612, 0.25, 0.6637], ["N", "2e", 0.6324, 0.25, 0.0904]], "relaxed_in": "r²SCAN", "starting_structure": "a calculated one from the Materials Project"}, "ground_state": {"method": "r²SCAN", "program": "our DFT code", "energy_above_hull_meV_per_atom": 36, "magnetic_order": "none"}, "notes_on_the_results": {"notes": ["VASP then ran DD-RSH-CAM on seven of the defect's structures and on the perfect cell, with the atoms held. Those are the states that were stable in r²SCAN or might become so, and the hybrid hasn't tested any other charge. The valence-band top is the perfect cell's highest level, moved by r²SCAN's step from its k-point to the true top, and the gap of 2.8 eV is DD-RSH-CAM's by our DFT code. These values leave out spin–orbit coupling, which hardly changes the ground state's gap. DD-RSH-CAM's share of exact exchange falls from 100% at short range to 15% at long range, which is the inverse of the crystal's electronic permittivity, and is half way between at 0.4 Å. Where a band edge is made of d levels whose shell isn't full, DD-RSH-CAM's gap can be far too wide: by 1 to 3 eV in the monoxides from MnO to NiO (Liu et al., 2020, J. Phys.: Condens. Matter 32, 015502). In our tests it is 0.7 eV too wide in TiO₂, whose shell is empty, and in LiCoO₂, whose cobalt has no moment, it is 6.5 eV where HSE06 gives 4.2.", "As the Fermi level rises through the gap, the defect's charge goes from +2 to +1, then −2, then −3. (+2/+1) lies 1.26 eV above the valence-band top and 1.50 eV below the conduction-band bottom. (+1/−2) lies 1.57 eV above the valence-band top and 1.19 eV below the conduction-band bottom. It takes more than one electron at once (negative U), and there the charge 0 lies 0.14 eV higher and −1 lies 0.29 eV higher. (−2/−3) lies 1.60 eV above the valence-band top and 1.17 eV below the conduction-band bottom.", "Counting from the valence-band top, the study from r²SCAN's energies, in HSE06's gap of 2.4 eV, has (+2/+1) at 0.94 eV; (+1/−3) at 1.24 eV. That puts (+2/+1) 1.44 eV and (+1/−3) 1.14 eV below HSE06's conduction-band bottom.", "At a charge of −3, it has 5 N at 2.15 to 2.34 Å, where W had 5 N at 1.82 to 2.17 Å. At a charge of −2, with one unpaired electron and 53% of the atoms' spin on two N, it has 5 N at 2.16 to 2.34 Å, where W had 5 N at 1.82 to 2.17 Å. At a charge of +1, it has 5 N at 2.17 to 2.29 Å, where W had 5 N at 1.82 to 2.17 Å, and lies 0.3 Å off the site, and one N atom has moved 1.8 Å off its site, and two N have formed a bond of 1.28 Å. At a charge of +2, with one unpaired electron and 74% of the atoms' spin on two N, it has 5 N at 2.12 to 2.41 Å, where W had 5 N at 1.82 to 2.17 Å, and lies 0.5 Å off the site, and one N atom has moved 2.0 Å off its site, and two N have formed a bond of 1.19 Å.", "At a charge of +3, DD-RSH-CAM leaves a force of 3.1 eV/Å, net of any in the perfect cell, on an atom of a localised state that misses being stable by 0.46 eV, so that state might gain up to some tenths of an eV by relaxing.", "The remaining notes are on the crystal's structure and ground state.", "The crystal lies 36 meV per atom above another structure of this formula, one from our own calculations in space group Pnma."], "on_the_method": {"known_error": "This sort of defect wasn't checked systematically, but donors' levels deeper than 0.1 eV were 0.4 eV from measured ones on average, and anion vacancies' 0.2 eV."}}, "run_times": {"this_property": ["Our DFT code, r²SCAN DFPT permittivity and Born charges with their ground state (10 atoms, 96 k-points, further k-points of its own for the field's response): 18 s on 16 vCPUs (AMD EPYC).", "Our DFT code, RPA@r²SCAN dielectric matrix at one q-point with its ground state (10 atoms, 4 k-points, 651 empty bands, 150 eV screening cutoff): 12 s on 16 vCPUs (AMD EPYC).", "Our DFT code, DD-RSH-CAM single point (10 atoms, 60 k-points): 55 s on 16 vCPUs (AMD EPYC).", "Our DFT code, DD-RSH-CAM's screened stand-in single point with band energies (10 atoms, 60 k-points, bands at 1 k-point): 57 s on 16 vCPUs (AMD EPYC).", "Our DFT code, r²SCAN single point (10 atoms, 60 k-points): 7 s on 4 vCPUs (AMD EPYC).", "Our DFT code, HSE06 single point with band energies (10 atoms, 60 k-points, bands at 1 k-point): 62 s on 16 vCPUs (AMD EPYC).", "Our DFT code, r²SCAN single point with band energies (10 atoms, 120 k-points, bands at 4 k-points): 9 s on 4 vCPUs (AMD EPYC).", "Our DFT code, r²SCAN DFPT Γ-point phonons, permittivity and Born charges with their ground state (10 atoms, 96 k-points, further k-points of its own for the field's response): 36 s on 16 vCPUs (AMD EPYC).", "pydefect, finite-size charge corrections, 33 runs: 2 to 4 s each on 4 vCPUs, summing to 1.7 min.", "Its runs, timed or not, include those on the perfect crystal, and the semilocal search for the defect's structures."]}}